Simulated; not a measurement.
{"formula": "LiEuSb", "space_group": "Pnma", "property": "magnetic ordering temperature, exchange couplings and magnons", "method": {"name": "r²SCAN+U (U = 5.4 eV on Eu) linear response, with a classical Monte Carlo", "program": "The DFT code and UppASD 6.0.2"}, "notes": ["These values belong to the calculated collinear order, which may well not be the real one, and another order would have others.", "The spins are turned slightly, with all the electrons free to relax, and the energy is mapped on E = −Σ J e·e over pairs of unit vectors, so a positive J favours parallel spins.", "The model leaves out anisotropy, which can hold a collinear order against a small gain.", "The Curie–Weiss temperature is much rougher than an ordering temperature, and can have the wrong sign where couplings compete.", "A coupling's neighbours are the number of such pairs that an atom of its first site has, on average.", "The values leave out spin–orbit coupling.", "The remaining notes are on the crystal's structure and ground state.", "r²SCAN can make the volume of a compound of divalent Eu 5% too small."], "caution": "Some of these results are doubtful; see the notes after them.", "values": {"curie_temperature_K": null, "mean_field_temperature_K": null, "curie_weiss_temperature_K": -1.2, "model_keeps_the_order": false, "magnon_bandwidth_meV": null, "mean_spins_with_what_they_induce_μB": {"Eu": 7.0}, "chief_couplings": [{"pair": "Eu–Eu", "distance_Å": 3.95, "neighbours": 2, "J_meV": 1.44}, {"pair": "Eu–Eu", "distance_Å": 4.24, "neighbours": 2, "J_meV": 0.73}, {"pair": "Eu–Eu", "distance_Å": 4.75, "neighbours": 2, "J_meV": 0.11}, {"pair": "Eu–Eu", "distance_Å": 6.13, "neighbours": 4, "J_meV": -0.66}, {"pair": "Eu–Eu", "distance_Å": 6.18, "neighbours": 4, "J_meV": -0.45}, {"pair": "Eu–Eu", "distance_Å": 6.2, "neighbours": 4, "J_meV": 0.05}, {"pair": "Eu–Eu", "distance_Å": 11.16, "neighbours": 2, "J_meV": -0.24}]}, "structure": {"cell": {"a": 7.79, "b": 4.749, "c": 8.296}, "sites": [["Li", "4c", 0.164, 0.25, 0.0772], ["Eu", "4c", 0.0034, 0.25, 0.7118], ["Sb", "4c", 0.2737, 0.25, 0.4078]], "relaxed_in": "r²SCAN+rVV10", "starting_structure": "a calculated one from the Materials Project"}, "ground_state": {"method": "r²SCAN+rVV10", "program": "dft", "energy_above_hull_meV_per_atom": 0, "magnetic_order": "ferromagnetic"}, "notes_on_the_results": {"notes": ["Europium's couplings are weak, so they can be sensitive to the PAW data, to the U, and to the orbitals on which that acts, which here are orthogonalised pseudo-atomic ones.", "In this calculation it is an insulator, with a gap of 0.26 eV. That is judged on a k-mesh, between whose points so narrow a gap may close.", "All of one atom's couplings add up to: Eu −0.30 meV. The model fades them out between 7 and 14 Å, and each sum is of the faded ones, though the chief couplings are given whole. Couplings that aren't listed change these sums markedly.", "Cooled in UppASD, the model ends in another collinear order, 2.6 meV per spin below this order. In that state the Eu–Eu pairs at 6.13 Å that are parallel in this order have a mean cosine of 0.00, and the Eu–Eu pairs at 6.18 Å that are parallel in this order have a mean cosine of −1.00.", "In a classical Monte Carlo (UppASD) the cooled state orders at 11 K, against 19 K in mean field. Since that state isn't the collinear order that was calculated, neither of its temperatures is given as a value. Couplings from small turns may not hold so far from the calculated order, so they suggest only that turning some spins would lower it. The order's stiffness depends on distant couplings, which fade out of the model between 7 and 14 Å, so the Monte Carlo's figure is rough.", "The response is on a k-mesh of 108 points, with a smearing of 0.05 eV.", "The remaining notes are on the crystal's structure and ground state.", "r²SCAN puts europium's filled 4f states too high, which often closes a gap, and then makes its magnetic order unreliable. In that functional the crystal's electrons nearly fill whole bands, so the real one may well be a semiconductor.", "r²SCAN+rVV10 can choose the wrong magnetic order in a metal."]}, "run_times": {"this_property": ["r²SCAN+U single point (12 atoms, 54 k-points, spin-polarised, light settings): 16 s on 4 vCPUs (AMD EPYC).", "r²SCAN+U single point with exchange couplings (12 atoms, 108 k-points, spin-polarised): 6.1 min on 16 vCPUs (Intel Xeon).", "UppASD, classical Heisenberg Monte Carlo temperature scan with the model's ground state (4 spins and 296 couplings per cell, supercells of some thousands of spins): 1.8 min on 2 vCPUs (AMD EPYC).", "Together these used 1.7 vCPU-hours."]}}